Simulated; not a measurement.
{"formula": "SrCaLaSbO6", "space_group": "P-1", "property": "band gap", "method": {"name": "HSE06, without phonons or spin–orbit coupling, but for the values that name the coupling", "program": "dft", "known_error": "In our tests on crystals other than halides to which it gave 4 to 6 eV, HSE06 missed 14 measured band gaps by 0.4 eV on average, nearly always too narrow, and 28 edges of absorption by as much, either way."}, "notes": ["The change that spin–orbit coupling makes to the gap is from HSE06 made self-consistent with it.", "Coordinates of k are in the reciprocal axes of the conventional cell."], "caution": "The crystal's structure or ground state is in some doubt; see the notes after the results.", "values": {"band_gap_eV": 5.35, "gap_type": "indirect", "valence_top_at": "zone-boundary point k = (0.5, 0, 0.5)", "conduction_bottom_at": "Γ", "least_direct_gap_eV": 5.7, "least_direct_gap_at": "Γ", "band_gap_with_spin_orbit_eV": 5.35, "least_direct_gap_with_spin_orbit_eV": 5.7}, "structure": {"cell": {"a": 5.789, "b": 6.016, "c": 8.366, "alpha": 90.12, "beta": 89.65, "gamma": 89.99}, "sites": [["Sr", "2i", 0.0116, 0.5503, 0.2461], ["Ca", "2i", 0.4845, 0.0462, 0.2543], ["La", "1a", 0, 0, 0], ["La", "1h", 0.5, 0.5, 0.5], ["Sb", "1b", 0, 0, 0.5], ["Sb", "1e", 0.5, 0.5, 0], ["O", "2i", 0.1224, 0.0399, 0.7233], ["O", "2i", 0.1756, 0.2714, 0.4357], ["O", "2i", 0.2151, 0.3245, 0.0387], ["O", "2i", 0.2772, 0.82, 0.4403], ["O", "2i", 0.3333, 0.7796, 0.0706], ["O", "2i", 0.4049, 0.5667, 0.7753]], "relaxed_in": "r²SCAN", "starting_structure": "a calculated one from the Materials Project"}, "ground_state": {"method": "r²SCAN", "program": "dft", "energy_above_hull_meV_per_atom": 51, "band_gap_eV": 4.32, "band_gap_with_spin_orbit_eV": 4.32, "magnetic_order": "none"}, "notes_on_the_results": {"notes": ["The remaining notes are on the crystal's structure and ground state.", "Learned potentials relaxed some other structures of this formula and put them higher, and DFT didn't calculate them, so one may still be lower."]}, "run_times": {"this_property": ["HSE06 single point with band energies, 2 runs (20 atoms): 16 s (18 k-points, bands at 1 k-point) and 20 s (24 k-points, bands at 4 k-points) on 16 vCPUs (AMD EPYC).", "HSE06+SOC single point with band energies (20 atoms, 18 k-points, bands at 1 k-point): 59 s on 32 vCPUs (AMD EPYC).", "Together these used 41 vCPU-minutes."]}}